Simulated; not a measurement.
{"formula": "KCu2TaS4", "space_group": "Ama2", "property": "orbital make-up of the electronic states", "method": {"name": "r²SCAN, with Löwdin's projections of the states", "program": "our DFT code", "known_error": "In our tests on 61 crystals, our DFT code and VASP agreed within 0.05 eV on a centre and 1 point on a share nine times in ten, but another choice of orbitals often changes a share by 10 to 60% of itself, and typically moves a centre by 0.1 eV, or by 0.3 for an early metal's d and 0.7 for a metal's p."}, "notes": ["Our DFT code projects the states on free atoms' orbitals, made orthogonal by Löwdin's method, and our own script averages over energy, so counts and shares are approximate.", "A shell's centre is the mean energy of the middle 80% of its filled states, over all its element's atoms, and its marks are the means around their 10% and 90% points. Its count includes its share of the bonds, so a formally empty shell has one too.", "Energies are from the valence-band top, and states are counted down to −12 eV, or −17 for K 3p, Ta 5d and S 3p. A shell may have gaps between its marks, so its centre is a mean and needn't be a level. Weight in a distant band can pull a mark far out, and the centre too.", "The shares of the highest filled and the lowest empty state are means over any states that are degenerate with them. Those within 0.3 eV can differ, since a flatter band nearby can outweigh that state.", "The rest of the states lies in shells that aren't named, such as most elements' outer s, or in no orbital, as between the atoms. Most metals' empty p shells aren't projected on, so their neighbours' counts and shares take in part of that weight.", "These states are calculated without spin–orbit coupling, which would split Ta 5d.", "The remaining notes are on the crystal's structure and ground state.", "r²SCAN puts Cu's and Ag's filled d levels too high, so such a compound's gap is typically 0.6 to 1.1 eV too narrow, and can close."], "structure": {"cell": {"a": 7.47, "b": 18.433, "c": 5.505}, "sites": [["K", "4b", 0.25, 0.1789, 0], ["Cu", "4a", 0, 0, 0.2692], ["Cu", "4b", 0.25, 0.3952, 0.2501], ["Ta", "4b", 0.25, 0.3892, 0.7498], ["S", "4b", 0.25, 0.2918, 0.4953], ["S", "4b", 0.25, 0.4938, 0.5146], ["S", "8c", 0.0015, 0.3941, 0.9948]], "relaxed_in": "r²SCAN", "starting_structure": "a calculated one from the Open Quantum Materials Database"}, "values": {"filled_shells": {"K 3p": {"electrons_per_atom": 6.0, "centre_eV": -14.04, "lower_mark_eV": -14.1, "upper_mark_eV": -13.9}, "Cu 3d": {"electrons_per_atom": 9.7, "centre_eV": -2.1, "lower_mark_eV": -3.9, "upper_mark_eV": -0.8}, "Ta 5d": {"electrons_per_atom": 3.9, "centre_eV": null, "lower_mark_eV": null, "upper_mark_eV": -1.3}, "S 3p": {"electrons_per_atom": 4.7, "centre_eV": -3.18, "lower_mark_eV": -5.0, "upper_mark_eV": -0.8}}, "shares_within_0.3_eV_of_the_valence_band_top_percent": {"S 3p": 54, "Cu 3d": 42, "Ta 5d": 2, "the rest": 2}, "shares_within_0.3_eV_of_the_conduction_band_bottom_percent": {"Ta 5d": 50, "S 3p": 27, "Cu 3d": 7, "the rest": 16}, "shares_of_the_highest_filled_state_percent": {"S 3p": 54, "Cu 3d": 41, "Ta 5d": 4, "the rest": 1}, "shares_of_the_lowest_empty_state_percent": {"Ta 5d": 49, "S 3p": 27, "Cu 3d": 8, "the rest": 17}}, "ground_state": {"method": "r²SCAN", "program": "our DFT code", "energy_above_hull_meV_per_atom": 0, "magnetic_order": "none"}, "notes_on_the_results": {"notes": ["Part of Ta 5d lies far down, among the s bands, which pull its lower mark down to −9.5 eV, and can pull its centre too, which comes out at −3.60 eV, so neither is given as a value.", "The highest energy at which K 3p holds most of the states is −13.91 eV, with no empty range between that and the next filled states."]}, "run_times": {"this_property": ["Our DFT code, r²SCAN single point with density of states (16 atoms, 100 k-points, 968-point k-mesh for the density of states): 2.7 min on 16 vCPUs (Intel Xeon)."]}}